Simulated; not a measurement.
{"formula": "ZrCoBi", "space_group": "F-43m", "property": "point defect", "of": {"defect": "C on Bi's site"}, "method": {"name": "r²SCAN supercell at one k-point, searched from several starting structures in PBEsol, corrected for its size, and set against HSE06's band edges", "program": "VASP 6.6.1, with our DFT code for the band edges and the permittivity, and pydefect 0.10.1 for the correction", "known_error": "Twenty-four acceptors' levels were 0.26 eV from measured ones on average, and mostly too deep; formation energies were 0.5 eV off for Schottky and Frenkel pairs, nearly all in halides, and a like calculation of neutral oxygen vacancies was 0.8 eV off."}, "caution": "Some of these results are doubtful; see the notes after them.", "values": {"host_band_gap_eV": 1.31, "stable_charges": null, "transition_levels": [{"charges": "+3/+1", "above_valence_band_eV": null, "below_conduction_band_eV": null}, {"charges": "+1/0", "above_valence_band_eV": null, "below_conduction_band_eV": null}, {"charges": "0/-1", "above_valence_band_eV": 0.62, "below_conduction_band_eV": 0.7}], "formation_energy_with_fermi_level_at_valence_band_top_eV": {"+3": 3.94, "+2": 4.41, "+1": null, "0": 5.32, "-1": 5.94}, "formation_energy_with_fermi_level_in_mid_gap_eV": null, "growth_for_these_energies": {"favours_the_defect": "most", "chemical_potentials_from_elements_at_0_K_eV": {"C": -0.99, "Bi": -0.25}, "in_equilibrium_with": ["elemental Co", "solid ZrC from the Materials Project"]}, "unpaired_electrons": {"+3": 0, "+1": 0, "0": 1, "-1": 0}, "capture_of_a_carrier": {"charge_before": 0, "captures": "electron", "zero_phonon_line_eV": 0.7, "relaxation_energy_eV": 0.23, "mean_phonon_energy_meV": 23, "huang_rhys_factor": null, "classical_barrier_to_nonradiative_capture_eV": 0.23, "emission_peak_if_radiative_eV": 0.47, "emission_width_at_300_K_eV": 0.27}}, "structure": {"cell": {"a": 6.184}, "sites": [["Zr", "4a", 0, 0, 0], ["Co", "4c", 0.25, 0.25, 0.25], ["Bi", "4b", 0.5, 0.5, 0.5]], "relaxed_in": "r²SCAN", "starting_structure": "a calculated one from the Materials Project"}, "ground_state": {"method": "r²SCAN", "program": "our DFT code", "energy_above_hull_meV_per_atom": 0, "magnetic_order": "none"}, "notes_on_the_results": {"notes": ["Charges from +3 to −1 were calculated, in a supercell of 48 atoms whose images lie 10.7 Å apart. There, at one mean-value k-point, away from Γ, VASP relaxed 16 defect structures with PBEsol, and then, with r²SCAN, the best at each charge that the defect held. A relaxation stops, often at its first step in the second functional, once it is predicted to gain under 4 meV more in the first or 8 meV in the second, and that gain is counted. One that runs out of steps may have up to 50 meV left. The size correction (after Kumagai and Oba) uses a static permittivity of 28.", "Aligned by the mean electrostatic potential, HSE06's valence-band top lies 0.26 eV below r²SCAN's, and its conduction-band bottom 0.07 eV below r²SCAN's, whose gap is 1.13 eV with the supercell's settings. These values leave out spin–orbit coupling, which narrows the ground state's gap by 0.03 eV. Unless it is said below, a deep level stays put while those edges move, so its depth changes by that edge's shift.", "At a charge of −1, it has 4 Co at 2.47 to 2.54 Å and 6 Zr at 2.84 to 2.89 Å, where Bi had 4 Co at 2.68 Å and 6 Zr at 3.09 Å. At a charge of 0, with one unpaired electron and 70% of the atoms' spin on three Co and four Zr, it has 2 Co at 1.92 Å and 5 Zr at 2.43 to 3.26 Å, where Bi had 4 Co at 2.68 Å and 6 Zr at 3.09 Å (of which 1 Zr is now 3.65 Å away and 2 Co are now 3.03 to 3.45 Å away), and lies 0.8 Å off the site. At a charge of +3, it has 3 Co at 1.89 Å and 3 Zr at 2.50 to 2.92 Å, where Bi had 4 Co at 2.68 Å and 6 Zr at 3.09 Å (of which 3 Zr are now 3.44 to 3.70 Å away and 1 Co is now 3.36 Å away), and lies 0.8 Å off the site, and 2 Co atoms have moved 1.0 Å towards the defect's site.", "At a charge of 0 the defect can capture an electron from the conduction-band bottom, which frees 0.70 eV. The atoms then move, by 6.6 amu^½ Å in mass-weighted distance, and give 0.23 eV to phonons, so the emission peaks at 0.47 eV. Of that relaxation, 0.05 eV is the correction for the cell's size, mostly for the ions' polarisation beyond it. The motion and its forces are only those within the cell. By the forces that set off that motion, the phonons' mean energy is 23 meV, and so the Huang–Rhys factor is 10. That makes the band 0.17 eV wide at half its height in the cold, and 0.27 eV at 300 K. The two states' parabolas cross 0.23 eV up, which is the classical barrier to capture without light. Any error in HSE06's gap passes into these energies. Stiff modes rule the phonons' mean energy, and far softer ones the atoms' motion, so that Huang–Rhys factor can't be trusted. In our tests in GaN, this method's emission peaks were 0.15 to 0.9 eV too low.", "The closed shell at a charge of +1 came out unstable beside a stable open one, from whose structure it wasn't started. So a lower form or spin of it may have been missed, and its energy and levels aren't settled. That charge may be the lowest in mid-gap, so the energy there isn't settled.", "These numbers aren't settled, and are only for information. The charges that came out stable are +3, 0 and −1. With the Fermi level at the valence-band top, the formation energy came out at 5.40 eV at a charge of +1. Counted from the valence-band top, the runs put the level (+3/0) at 0.46 eV. In mid-gap the formation energy came out at 5.28 eV.", "Its structure at a charge of +1 isn't described here, and may differ by bonds that are broken or made. Only the nearest neighbours are listed, so longer bonds may be left out. HSE06 may make the gap of a non-magnetic compound of Co far too wide, as it does pyrite's by over 1 eV, so levels may lie nearer one edge or both than is given. The edges' error also passes into the formation energies of charged states, and of those with a shallow or localised carrier.", "The remaining notes are on the crystal's structure and ground state.", "Spin–orbit coupling narrows the gap in r²SCAN little, if at all. In our tests on such compounds of Pb, Bi or Po, that gap was typically 20 to 30% narrower than HSE06's, which may itself be too wide."]}, "run_times": {"this_property": ["Our DFT code, r²SCAN single point (3 atoms, 6×6×6 k-mesh): 4 s on 4 vCPUs (AMD EPYC).", "Our DFT code, HSE06 single point with band energies (3 atoms, 6×6×6 k-mesh, bands at 2 k-points): 18 s on 16 vCPUs (AMD EPYC).", "Our DFT code, r²SCAN single point with band energies (3 atoms, 7×7×7 k-mesh, bands at 4 k-points): 5 s on 4 vCPUs (AMD EPYC).", "Our DFT code, r²SCAN DFPT Γ-point phonons, permittivity and Born charges with their ground state (3 atoms, 6×6×6 k-mesh, further k-points of its own for the field's response): 10 s on 4 vCPUs (AMD EPYC).", "pydefect, finite-size charge corrections, 19 runs: 1 to 3 s each on 4 vCPUs, summing to 39 s.", "Its runs, timed or not, include those on the perfect crystal, and any on an element, but not those behind its hull of competing phases."]}}